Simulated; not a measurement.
{"formula": "Zr3Ni8Pt", "space_group": "R3m", "property": "plasma frequency and Fermi velocity", "method": {"name": "r²SCAN", "program": "The DFT code and BoltzTraP2 26.3.1", "known_error": "In our tests on 28 metals, its plasma frequencies missed the measured ones by 13% in the median and were mostly too high, most of all in the magnets Fe and FeSn, at 1.7 and 2.6 times the measured."}, "notes": ["BoltzTraP2 interpolated the bands from 396 irreducible k-points. The sums over the Fermi surface are at 300 K, without spin–orbit coupling. The plasma frequency is Drude's, unscreened. All electrons are taken to have one mean free path λ, which isn't calculated. Correlations that make electrons heavier are left out."], "structure": {"cell": {"a": 4.812, "c": 23.765}, "sites": [["Zr", "3a", 0, 0, 0], ["Zr", "3a", 0, 0, 0.129], ["Zr", "3a", 0, 0, 0.5191], ["Ni", "3a", 0, 0, 0.3208], ["Ni", "3a", 0, 0, 0.8205], ["Ni", "9b", 0.1664, 0.8336, 0.4048], ["Ni", "9b", 0.169, 0.831, 0.903], ["Pt", "3a", 0, 0, 0.6373]], "relaxed_in": "r²SCAN", "starting_structure": "a calculated one from the Alexandria database"}, "values": {"plasma_frequency_eV": 1.95, "rms_fermi_velocity_1e5_m_per_s": 1.7, "resistivity_times_mean_free_path_1e-16_ohm_m2": 23.3, "lowest_plasma_frequency_eV": 1.95, "highest_plasma_frequency_eV": 1.96, "resistivity_times_mean_free_path_along_best_axis_1e-16_ohm_m2": 22.8, "resistivity_times_mean_free_path_along_worst_axis_1e-16_ohm_m2": 23.5}, "ground_state": {"method": "r²SCAN", "program": "dft", "energy_above_hull_meV_per_atom": 29, "magnetic_order": "none"}, "notes_on_the_results": {"notes": ["The plasma frequency is 1.95 eV in the ab plane and 1.96 along c, with a root mean square of 1.95. On their own k-mesh, these sums have 0.67 states per eV and atom at the Fermi level.", "The resistivity times λ is 23.5 × 10⁻¹⁶ Ω m² in the ab plane and 22.8 along c, with a harmonic mean of 23.3."]}, "run_times": {"this_property": ["r²SCAN single point with band energies (12 atoms, 256 k-points, bands at 58 k-points): 48 s on 4 vCPUs (Intel Xeon).", "r²SCAN single point with band energies, 4 runs (12 atoms, 256 k-points): from 14 s (bands at 144 k-points) to 53 s (bands at 320 k-points) on 16 vCPUs, summing to 2.3 min.", "BoltzTraP2, band interpolation and Boltzmann transport, 3 runs (12 atoms, 8 bands): from 4 s (58 irreducible k-points) to 5 s (396 irreducible k-points) on 4 vCPUs (Intel Xeon), summing to 13 s.", "Together these used 41 vCPU-minutes."]}}